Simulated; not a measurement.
{"formula": "RbIn2CrBr6", "space_group": "P2_1/c", "property": "relaxed structure and formation energy", "method": {"name": "r²SCAN+U+rVV10 (U = 1 eV on Cr)", "program": "dft", "known_error": "On oxides and halides with a U in our tests, it missed measured formation enthalpies by 0.03 eV per atom and volumes by 2% on average. Its competing phases and elements may have used any of our builds. Put on one zero, their energies agreed within 0.13 meV per atom in nine of ten, but about one magnetic run in fifty ended in another state."}, "notes": ["A learned potential took the relaxation's first steps, and DFT finished it. No distortion of lower symmetry was looked for, except any that an order of spins or orbitals brings, so the crystal may be unstable against one.", "The hull is built from a list of measured and predicted phases of these elements, in the same method. Most of those were relaxed by a learned potential and then loosely by DFT, which in a few left the potential's cell as it was.", "The energies of the metals with a U, and of O₂, F₂ and Cl₂, each have a shift that is fitted to measured formation enthalpies.", "A label such as Br1 counts that element's sites, in the structure's order.", "The formation energy is relative to bcc Rb, fcc In, Cr's fitted energy and solid Br₂.", "Our list of phases has no other structure of this formula, so none was compared.", "In our tests on five chlorides and bromides, the gap in r²SCAN with a U was up to 1.5 eV too narrow.", "r²SCAN+U+rVV10 can choose the wrong magnetic order, or give one to a crystal that really has none."], "values": {"formation_energy_eV_per_atom": -1.066, "energy_above_hull_meV_per_atom": 71, "band_gap_eV": 1.14, "gap_is_direct": false, "least_direct_gap_eV": 1.2, "density_g_per_cm3": 4.39, "volume_Å3_per_atom": 32.02, "magnetic_order": "ferromagnetic", "kind_of_order_is_decided_in_this_method": true, "net_moment_μB_per_formula_unit": 3.0, "dimensions_of_bonding": 3, "is_polar": false, "nearest_neighbours_Å": {"Cr–Br": 2.52, "In–Br": 3.14, "Rb–Br": 3.35}, "neighbours": {"Rb": "6 Br (2 at 3.35, 2 at 3.38 and 2 at 3.51 Å) and 2 In at 4.02 Å", "In": "6 Br at 3.14 to 3.41 Å and 1 Rb at 4.02 Å [1 more Br at 3.84 Å]", "Cr": "6 Br (2 at 2.52, 2 at 2.53 and 2 at 2.54 Å) [CrBr₆ octahedron]", "Br1": "1 Cr at 2.53 Å, 2 In at 3.14 and 3.23 Å and 1 Rb at 3.38 Å", "Br2": "1 Cr at 2.54 Å, 2 In at 3.19 and 3.41 Å and 1 Rb at 3.51 Å", "Br3": "1 Cr at 2.52 Å, 2 In at 3.14 and 3.26 Å and 1 Rb at 3.35 Å"}, "lowest_mixture_of_other_formulas": [{"formula": "RbInBr3", "space_group": "P-3", "share_of_atoms": 0.5, "formation_energy_eV_per_atom": -1.4, "structure_is_by_analogy": true}, {"formula": "CrBr2", "space_group": "C2/m", "share_of_atoms": 0.3, "formation_energy_eV_per_atom": -0.964, "structure_is_from": "the Materials Project"}, {"formula": "InBr", "space_group": "Cmcm", "share_of_atoms": 0.2, "formation_energy_eV_per_atom": -0.741, "structure_is_from": "the Materials Project"}], "energy_above_that_mixture_meV_per_atom": 71}, "structure": {"cell": {"a": 6.98, "b": 8.751, "c": 11.992, "beta": 119.03}, "sites": [["Rb", "2a", 0, 0, 0], ["In", "4e", 0.1965, 0.0705, 0.7398], ["Cr", "2d", 0.5, 0, 0.5], ["Br", "4e", 0.1697, 0.1459, 0.4767], ["Br", "4e", 0.2689, 0.7371, 0.903], ["Br", "4e", 0.4245, 0.0933, 0.2834]], "relaxed_in": "r²SCAN+U+rVV10 (U = 1 eV on Cr)", "before_relaxation": {"source": "a calculated one from the Alexandria database", "space_group": "P2_1/c", "cell": {"a": 7.296, "b": 8.772, "c": 12.78, "beta": 120.9}, "sites": [["Rb", "2a", 0, 0, 0], ["In", "4e", 0.1996, 0.0568, 0.7275], ["Cr", "2d", 0.5, 0, 0.5], ["Br", "4e", 0.1862, 0.1495, 0.4803], ["Br", "4e", 0.2603, 0.7322, 0.9037], ["Br", "4e", 0.4132, 0.093, 0.2916]]}}, "notes_on_the_results": {"notes": ["Through its 6 Br, In shares edges with 1 In and 2 Cr, and corners with 4 In (In–Br–In 105 to 140°) and 2 Cr. Through its 6 Br, Cr shares edges with 4 In, and corners with 4 In. That count leaves out Rb.", "Occupations of the d shells' natural orbitals, out of 1 for each spin, with U = 1 eV on Cr: Cr, majority 0.99 × 3, 0.45, 0.41 and minority 0.25, 0.24, 0.08, 0.07 × 2.", "The band gap is indirect, from a point near k = (0.13, 0.22, −0.02) to the zone-boundary point k = (0.5, 0.5, −0.5). Both edges of the gap belong to the majority spin. The least direct gap within one spin lies at a point near k = (0, 0.11, 0). Here k is in the reciprocal axes of the conventional cell."]}, "run_times": {"relaxation_and_ground_state": ["The learned potential PET-OMat, first guess at the structure, which DFT may not use (20 atoms): 13 s on 4 vCPUs (AMD EPYC).", "r²SCAN+U+rVV10 single point, 15 runs (spin-polarised): from 11 s (20 atoms, 12 k-points, light settings) to 2.5 min (80 atoms, 24 k-points) on 16 vCPUs, summing to 7.4 min.", "r²SCAN+U+rVV10 single point, 2 runs (20 atoms, 12 k-points, light settings): 28 s and 38 s (spin-polarised) on 4 vCPUs (Intel Xeon).", "r²SCAN+U+rVV10 relaxation, 2 runs (20 atoms, 16 k-points, spin-polarised): 24 s (2 steps) and 34 s (8 steps) on 16 vCPUs (Intel Xeon).", "r²SCAN+U+rVV10 single point with band energies, 3 runs (20 atoms, 96 k-points, spin-polarised): from 59 s (bands at 69 k-points) to 72 s (bands at 19 k-points) on 16 vCPUs (Intel Xeon), summing to 3.2 min.", "Together these used 3.2 vCPU-hours."]}}